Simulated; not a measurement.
{"formula": "VCr", "space_group": "Imma", "property": "magnetic moments under pressure", "method": {"name": "r²SCAN, from cells of slightly less and more volume with the shape and atoms relaxed, at 0 K", "program": "dft", "known_error": "In our tests of r²SCAN on three strongly magnetic metals, the net moment's fall with pressure was within 12% of the measured one in two of them, but three times too small in YFe₂, and in 29 crystals whose d ln m/d ln V was 1 or more, another meta-GGA found no magnetic order in half, and typically differed by a factor of two in the rest."}, "notes": ["r²SCAN can give V, Cr or Mn moments that are too large, or that the real metal lacks, and may then make it far too soft. In one test, on ten metals in which a third or more of the atoms were of those elements and had at least 1 μB, three bulk moduli were 24 to 43% below the measured ones, and the rest within 18%.", "The remaining notes are on the crystal's structure and ground state.", "r²SCAN puts the magnetic metals Cr, Fe and Co too low in energy beside many of their compounds, so one that has been made can seem unstable, most of all where that element is among its competing phases.", "r²SCAN can give a metal moments that are too large, or that the real one lacks, and can choose the wrong order."], "structure": {"cell": {"a": 2.938, "b": 4.082, "c": 8.397}, "sites": [["V", "4e", 0, 0.25, 0.1196], ["Cr", "4e", 0, 0.25, 0.629]], "relaxed_in": "r²SCAN", "starting_structure": "a calculated one from the Open Quantum Materials Database"}, "values": {"log_moment_slope_with_log_volume": 7.57, "hydrostatic_bulk_modulus_GPa": 110}, "ground_state": {"method": "r²SCAN", "program": "dft", "energy_above_hull_meV_per_atom": 36, "magnetic_order": "antiferromagnetic"}, "notes_on_the_results": {"notes": ["With 2% less and more volume (steps of 0.02 in ln V), and the shape and atoms relaxed, in the same magnetic order, the pressure changes by +2.29 and −2.12 GPa, which is a bulk modulus of 110 GPa. Each 1% of volume changes a by 0.38%, b by 0.40% and c by 0.22%.", "The integral of the spin density's size, which is 1.23 μB per atom, changes by −16.30% when squeezed and by +13.99% when stretched, so d ln m/d ln V is 7.57.", "The remaining notes are on the crystal's structure and ground state.", "Another structure of this formula, one built by analogy with a form of VMn, in space group Pm-3m, lies 6 meV per atom below the crystal."]}, "run_times": {"this_property": ["r²SCAN relaxation in a fixed cell, 8 runs (8 atoms, 864 k-points, spin-polarised): from 12 s (1 step) to 28 s (4 steps) on 16 vCPUs (AMD EPYC), summing to 2.6 min."]}}